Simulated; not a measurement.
{"formula": "RbLi2Au2Sb2", "space_group": "R-3m", "property": "orbital make-up of the electronic states", "method": {"name": "r²SCAN+rVV10, with Löwdin's projections of the states", "program": "our DFT code", "known_error": "In our tests on 61 crystals, our DFT code and VASP agreed within 0.05 eV on a centre and 1 point on a share nine times in ten, but another choice of orbitals often changes a share by 10 to 60% of itself, and typically moves a centre by 0.1 eV, or by 0.3 for an early metal's d and 0.7 for a metal's p."}, "notes": ["Our DFT code projects the states on free atoms' orbitals, made orthogonal by Löwdin's method, and our own script averages over energy, so counts and shares are approximate.", "A shell's centre is the mean energy of the middle 80% of its filled states, over all its element's atoms, and its marks are the means around their 10% and 90% points. Its count includes its share of the bonds, so a formally empty shell has one too.", "Energies are from the Fermi level, and states are counted down to −12 eV, or −17 for Rb 4p, Sb 5s and Sb 5p. A shell may have gaps between its marks, so its centre is a mean and needn't be a level. Weight in a distant band can pull a mark far out, and the centre too.", "Densities of states are of both spins, and are converged to about 5%, except beside narrow peaks and in dips. Those at the Fermi level are averaged over about 0.1 eV, so beside a steep edge they take in its tail.", "The empty d shell of Rb isn't projected on, though those of Ca, Sr and Ba are. So the other atoms' figures take in part of that weight, and can read up to about a fifth higher than they would beside one of those three.", "The rest of the states lies in shells that aren't named, such as most elements' outer s, or in no orbital, as between the atoms. Most metals' empty p shells aren't projected on, so their neighbours' counts and shares take in part of that weight.", "These states are calculated without spin–orbit coupling, which would split Au 5d, Rb 4p and Sb 5p."], "structure": {"cell": {"a": 4.568, "c": 28.597}, "sites": [["Rb", "3a", 0, 0, 0], ["Li", "6c", 0, 0, 0.1418], ["Au", "6c", 0, 0, 0.4456], ["Sb", "6c", 0, 0, 0.2423]], "relaxed_in": "r²SCAN+rVV10", "starting_structure": "a calculated one from the Alexandria database"}, "values": {"filled_shells": {"Rb 4p": {"electrons_per_atom": 6.0, "centre_eV": -11.73, "lower_mark_eV": -11.8, "upper_mark_eV": -11.6}, "Au 5d": {"electrons_per_atom": 9.7, "centre_eV": -4.39, "lower_mark_eV": -5.3, "upper_mark_eV": -2.9}, "Sb 5s": {"electrons_per_atom": 1.7, "centre_eV": -9.02, "lower_mark_eV": -10.0, "upper_mark_eV": -3.4}, "Sb 5p": {"electrons_per_atom": 4.1, "centre_eV": -2.23, "lower_mark_eV": -5.4, "upper_mark_eV": -0.5}}, "states_at_the_fermi_level_per_eV_per_atom": 0.16, "mean_states_per_eV_per_atom_in_ranges_from_the_fermi_level": {"−1.5 to 0 eV": 0.51, "−0.3 to 0 eV": 0.19, "0 to 0.3 eV": 0.15, "0 to 1.5 eV": 0.16}, "shares_at_the_fermi_level_percent": {"Sb 5p": 67, "Au 5d": 15, "Sb 5s": 3, "the rest": 15}, "states_at_the_fermi_level_per_eV_per_atom_of_its_element": {"Au 5d": 0.082, "Sb 5s": 0.015, "Sb 5p": 0.38}}, "ground_state": {"method": "r²SCAN+rVV10", "program": "our DFT code", "energy_above_hull_meV_per_atom": 0, "magnetic_order": "none"}, "notes_on_the_results": {"notes": ["Within 1.5 eV of the Fermi level the density of states, per eV and atom and averaged over about 0.1 eV, is highest (1.12) at −0.65 eV. It stays above half of that from −1.03 to −0.48 eV. Within 1.5 eV of the Fermi level it is lowest (0.10) at +0.70 eV."]}, "run_times": {"this_property": ["Our DFT code, r²SCAN+rVV10 single point with density of states (7 atoms, 9×9×9 k-mesh, 17×17×17 k-mesh for the density of states): 25 s on 16 vCPUs (Intel Xeon)."]}}